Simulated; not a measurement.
{"material": "R-3m LiPb(11-20) on Fm-3m Ag(110)", "family": "joints between two conductors", "design": {"substrate": "Ag", "film": "LiPb", "fit": 1}, "method": "One abrupt interface between two stoichiometric slabs in vacuum, at 0 K, with the film strained to the substrate. Indices are on the axes of each space group's standard setting. Each crystal was relaxed beforehand in r²SCAN+rVV10 in VASP. The learned potential PET-MAD ranked its faces and endings, and with D3 chose the arrangement, and but for magnetic metals and some other magnets set the film's thinning and inner displacements and each slab's far face, which DFT holds as they are. r²SCAN+rVV10 in our DFT code (PAW, 480 eV, dipole correction) relaxed up to 6 Å on each side of the interface, and the same atoms of each slab alone, for up to three pairs of endings. The values are those of the pair with the highest work of separation less the cost of its two cuts, which is the potential's less what the bare slabs gain in DFT.", "check_against_measurements": {"summary": "The works were compared with published values for 30 pairs. The 6 pairs of solid elements, whose values rest on estimated surface energies, were 0.27 J/m² off (root mean square), but the 24 of a metal on a carbide, nitride or boride, mostly measured as liquid drops and then raised by 28% (the median by which the solid metals' calculated surface energies exceed their liquids' measured surface tensions), were 1.3 J/m² too high on average, and their differences hardly beat predicting none (1.15 against 1.26 J/m²). The work functions of 41 faces, nearly all of elements, were 0.31 eV off, and 0.11 eV too low on average. Works between other compounds, and the distance, are unchecked. About a fifth of the library was added after this comparison: most of its magnets, ordered alloys and semimetals, every crystal of over 24 atoms, and those with Pr, Nd or a noble gas.", "properties": {"work of separation": {"bar": "missed, with an error in a change of 1.18 J/m², against a bar of 0.45 and 1.44 for predicting no change", "least_change_taken_as_resolved": "1.45 J/m²"}, "contact potential": {"bar": "missed, with an error in a change of 0.41 eV, against a bar of 0.30 and 0.82 for predicting no change", "least_change_taken_as_resolved": "0.45 eV"}}}, "warnings": ["Nothing tests how far the two crystals would react in time, or whether this interface could be grown. Other faces, endings or oxygen contents can give very different values."], "substrate": {"formula": "Ag", "space_group": "Fm-3m", "lattice_lengths_A": [4.083, 4.083, 4.083], "face": "(110)", "cells_in_the_ending": 1, "outer_planes_before_relaxing": "Ag, Ag at 1.4 Å, Ag at 2.9 Å", "bare_work_function_eV": 4.22}, "film": {"formula": "LiPb", "space_group": "R-3m", "lattice_lengths_A": [4.973, 4.973, 6.115], "face": "(11-20)", "cells_in_the_ending": 1, "outer_planes_before_relaxing": "LiPb, LiPb at 2.5 Å", "on_the_relaxed_bare_face": "each element's outermost atom lies at a depth of 0.0 Å for Pb and 0.0 Å for Li", "note": "The lattice lengths are the unstrained crystal's, and the bare levels the strained film's.", "bare_work_function_eV": 3.83}, "fit": "2 cells of LiPb(11-20) on 3 of Ag(110), with [1-102] along [1-1-2], in 35.4 Å² and 44 atoms; the film is strained by +0.5% and +0.1% in the plane and −0.3% along its normal", "values": {"work_of_separation_J_per_m2": 1.6, "shortest_distance_across_A": 2.77, "contact_potential_eV": -0.39}, "standard_errors": {}, "definitions": {"work_of_separation_J_per_m2": "The energy to part the interface into two relaxed slabs, with the film still strained.", "shortest_distance_across_A": "The shortest distance between an atom of the substrate and one of the film.", "contact_potential_eV": "The film's work function less the substrate's, on the bare faces that join."}, "search": ["the learned potential PET-MAD, with D3's dispersion, relaxed 32 placings, and has a work of separation of 1.67 J/m² for this one", "LiPb ends, before relaxing and in one cell of its face, in LiPb, LiPb at 2.5 Å"], "other_endings": [], "bonding": "shortest distance across 2.77 Å (Li–Ag, the film's atom first); contacts within 1.17 times their covalent radii and 0.7 Å of both atoms' shortest: Li–Ag 17.0 per nm² at 2.77–3.18 Å, Pb–Ag 19.8 per nm² at 2.85–3.34 Å", "structure": {"cell_A": [[2.887, 4.083, 0.0], [-5.774, 4.083, 0.0], [0.0, 0.0, 35.84]], "symbols": "Ag Ag Ag Ag Ag Ag Ag Ag Ag Ag Ag Ag Ag Ag Ag Ag Ag Ag Ag Ag Ag Ag Ag Ag Li Pb Li Pb Li Pb Li Pb Li Pb Li Pb Li Pb Li Pb Li Pb Li Pb", "substrate_atoms": 24, "positions_from_the_learned_potential_A": [[-1.44, 6.12, 6.92], [-2.88, 4.08, 8.24], [-1.44, 6.12, 9.74], [-2.89, 4.08, 11.17], [-1.44, 6.12, 12.61], [-2.89, 4.08, 14.06], [-1.46, 6.11, 15.49], [-2.92, 4.0, 16.94], [1.44, 2.04, 6.92], [-5.77, 4.08, 8.24], [-4.33, 6.12, 9.74], [-5.77, 4.08, 11.17], [-4.33, 6.12, 12.62], [-5.77, 4.09, 14.05], [-4.32, 6.13, 15.53], [0.02, 0.06, 16.91], [-1.44, 2.04, 6.92], [0.0, 4.08, 8.24], [-1.44, 2.04, 9.74], [0.0, 4.08, 11.17], [-1.44, 2.04, 12.6], [0.0, 4.08, 14.04], [-1.43, 2.04, 15.5], [-0.01, 4.09, 16.88], [-1.47, 2.5, 28.92], [-1.48, 5.56, 28.92], [-0.03, 4.54, 26.4], [-2.91, 3.52, 26.48], [-1.47, 2.49, 23.97], [-1.47, 5.56, 23.97], [-0.16, 4.51, 21.5], [-2.89, 3.4, 21.54], [-1.39, 2.33, 18.62], [-1.53, 5.88, 18.7], [-4.36, 4.54, 28.92], [1.41, 3.52, 28.92], [-2.91, 6.58, 26.4], [-0.03, 1.48, 26.48], [-4.36, 4.54, 23.97], [1.42, 3.52, 23.97], [-2.88, 6.44, 21.53], [-0.17, 1.43, 21.54], [-4.28, 4.65, 19.25], [1.43, 3.46, 19.26]], "relaxed_positions_A": [[-1.44, 6.12, 6.92], [-2.88, 4.08, 8.24], [-1.44, 6.12, 9.74], [-2.89, 4.08, 11.17], [-1.45, 6.12, 12.62], [-2.89, 4.08, 14.06], [-1.47, 6.11, 15.5], [-2.93, 3.99, 16.96], [1.44, 2.04, 6.92], [-5.77, 4.08, 8.24], [-4.33, 6.12, 9.74], [-5.77, 4.08, 11.17], [-4.32, 6.13, 12.61], [-5.77, 4.09, 14.04], [-4.32, 6.14, 15.53], [0.03, 0.07, 16.91], [-1.44, 2.04, 6.92], [0.0, 4.08, 8.24], [-1.44, 2.04, 9.74], [0.0, 4.08, 11.17], [-1.45, 2.05, 12.6], [0.0, 4.09, 14.03], [-1.44, 2.05, 15.5], [-0.01, 4.1, 16.88], [-1.47, 2.52, 29.09], [-1.47, 5.59, 29.09], [-0.02, 4.57, 26.57], [-2.9, 3.55, 26.65], [-1.46, 2.52, 24.14], [-1.46, 5.58, 24.14], [-0.16, 4.51, 21.61], [-2.91, 3.42, 21.61], [-1.38, 2.31, 18.66], [-1.52, 5.81, 18.77], [-4.35, 4.57, 29.09], [1.42, 3.55, 29.09], [-2.9, 6.61, 26.57], [-0.02, 1.51, 26.65], [-4.35, 4.56, 24.14], [1.43, 3.54, 24.14], [-2.89, 6.44, 21.62], [-0.15, 1.43, 21.58], [-4.29, 4.62, 19.3], [1.45, 3.43, 19.24]], "largest_force_eV_per_A": 0.016}, "run_times": ["structure search with the learned potential PET-MAD and D3 (44 atoms): 70 s on 16 vCPUs (Intel Xeon).", "r²SCAN+rVV10 relaxation of a slab in our DFT code, 3 runs (20 to 44 atoms): 30 to 96 s each on 16 vCPUs (Intel Xeon).", "r²SCAN+rVV10 single point of a slab in our DFT code, 3 runs (20 to 44 atoms): 15 to 104 s each on 16 vCPUs (AMD EPYC, Intel Xeon)."]}